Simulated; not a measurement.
{"formula": "Ti2FeAs", "space_group": "P2_1/m", "property": "plasma frequency and Fermi velocity", "method": {"name": "r²SCAN", "program": "The DFT code and BoltzTraP2 26.3.1", "known_error": "In our tests on 28 metals, its plasma frequencies missed the measured ones by 13% in the median and were mostly too high, most of all in the magnets Fe and FeSn, at 1.7 and 2.6 times the measured."}, "notes": ["BoltzTraP2 interpolated the bands from 594 irreducible k-points. The sums over the Fermi surface are at 300 K, without spin–orbit coupling. The plasma frequency is Drude's, unscreened. All electrons are taken to have one mean free path λ, which isn't calculated. Correlations that make electrons heavier are left out.", "These are the figures of the magnetic order that is given, and can change much with that order.", "The remaining notes are on the crystal's structure and ground state.", "r²SCAN puts the magnetic metals Cr, Fe and Co too low in energy beside many of their compounds, so one that has been made can seem unstable, most of all where that element is among its competing phases.", "r²SCAN can give a metal moments that are too large, or that the real one lacks, and can choose the wrong order."], "values": {"plasma_frequency_eV": 2.12, "rms_fermi_velocity_1e5_m_per_s": 2.08, "resistivity_times_mean_free_path_1e-16_ohm_m2": 24.0, "lowest_plasma_frequency_eV": 2.03, "highest_plasma_frequency_eV": 2.28, "resistivity_times_mean_free_path_along_best_axis_1e-16_ohm_m2": 19.9, "resistivity_times_mean_free_path_along_worst_axis_1e-16_ohm_m2": 26.8}, "structure": {"cell": {"a": 5.072, "b": 3.607, "c": 7.088, "beta": 110.5}, "sites": [["Ti", "2e", 0.1944, 0.25, 0.4162], ["Ti", "2e", 0.7414, 0.25, 0.9371], ["Fe", "2e", 0.1096, 0.25, 0.7852], ["As", "2e", 0.6213, 0.25, 0.2875]], "relaxed_in": "r²SCAN", "starting_structure": "a guess, made by putting other elements into a structure that a learned potential had relaxed, and scaling its cell"}, "ground_state": {"method": "r²SCAN", "program": "dft", "energy_above_hull_meV_per_atom": 185, "magnetic_order": "antiferromagnetic"}, "notes_on_the_results": {"notes": ["The plasma frequency is 2.28 eV at 8° from a, 2.05 at 8° from the normal to the ab plane and 2.03 along b, with a root mean square of 2.12. On their own k-mesh, these sums have 0.60 states per eV and atom at the Fermi level.", "The resistivity times λ is 19.9 × 10⁻¹⁶ Ω m² at 6° from a and 26.8 across that direction, with a harmonic mean of 24.0."]}, "run_times": {"this_property": ["r²SCAN single point with band energies, 6 runs (16 atoms, 378 k-points, spin-polarised): from 57 s (bands at 96 k-points) to 1.7 min (bands at 320 k-points) on 16 vCPUs (AMD EPYC), summing to 7.5 min.", "BoltzTraP2, band interpolation and Boltzmann transport, 3 runs (16 atoms): from 5 s (14 bands, 96 irreducible k-points) to 7 s (16 bands, 594 irreducible k-points) on 4 vCPUs (AMD EPYC), summing to 18 s.", "Together these used 2.0 vCPU-hours."]}}